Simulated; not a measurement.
{"formula": "CrFePd4", "space_group": "P4/mmm", "property": "orbital make-up of the electronic states", "method": {"name": "r²SCAN, with Löwdin's projections of the states", "program": "our DFT code", "known_error": "In our tests on 61 crystals, our DFT code and VASP agreed within 0.05 eV on a centre and 1 point on a share nine times in ten, but another choice of orbitals often changes a share by 10 to 60% of itself, and typically moves a centre by 0.1 eV, or by 0.3 for an early metal's d and 0.7 for a metal's p."}, "notes": ["Our DFT code projects the states on free atoms' orbitals, made orthogonal by Löwdin's method, and our own script averages over energy, so counts and shares are approximate.", "A shell's centre is the mean energy of the middle 80% of its filled states, over all its element's atoms, and its marks are the means around their 10% and 90% points. Its count includes its share of the bonds, so a formally empty shell has one too.", "Energies are from the Fermi level, and states are counted down to −12 eV, or −17 for Cr 3d. A shell may have gaps between its marks, so its centre is a mean and needn't be a level. Weight in a distant band can pull a mark far out, and the centre too.", "Densities of states are of both spins, and are converged to about 5%, except beside narrow peaks and in dips. Those at the Fermi level are averaged over about 0.1 eV, so beside a steep edge they take in its tail.", "The rest of the states lies in shells that aren't named, such as most elements' outer s, or in no orbital, as between the atoms. Most metals' empty p shells aren't projected on, so their neighbours' counts and shares take in part of that weight.", "The remaining notes are on the crystal's structure and ground state.", "r²SCAN puts the magnetic metals Cr, Fe and Co too low in energy beside many of their compounds, so one that has been made can seem unstable, most of all where that element is among its competing phases.", "r²SCAN can give a metal moments that are too large, or that the real one lacks, and can choose the wrong order."], "structure": {"cell": {"a": 2.756, "c": 11.332}, "sites": [["Cr", "1a", 0, 0, 0], ["Fe", "1d", 0.5, 0.5, 0.5], ["Pd", "2g", 0, 0, 0.3436], ["Pd", "2h", 0.5, 0.5, 0.1625]], "relaxed_in": "r²SCAN", "starting_structure": "a calculated one from the Alexandria database"}, "values": {"filled_shells": {"Cr 3d": {"electrons_per_atom": 4.9, "centre_eV": -2.02, "lower_mark_eV": -4.3, "upper_mark_eV": -0.5}, "Fe 3d": {"electrons_per_atom": 6.5, "centre_eV": -3.51, "lower_mark_eV": -5.4, "upper_mark_eV": -0.9}, "Pd 4d": {"electrons_per_atom": 9.3, "centre_eV": -3.06, "lower_mark_eV": -5.0, "upper_mark_eV": -1.2}}, "states_at_the_fermi_level_per_eV_per_atom": 0.74, "mean_states_per_eV_per_atom_in_ranges_from_the_fermi_level": {"−1.5 to 0 eV": 1.14, "−0.3 to 0 eV": 0.65, "0 to 0.3 eV": 0.81, "0 to 1.5 eV": 0.65}, "shares_at_the_fermi_level_percent": {"Pd 4d": 41, "Cr 3d": 24, "Fe 3d": 20, "the rest": 16}, "states_at_the_fermi_level_per_eV_per_atom_of_its_element": {"Cr 3d": 1.05, "Fe 3d": 0.89, "Pd 4d": 0.45}}, "ground_state": {"method": "r²SCAN", "program": "our DFT code", "energy_above_hull_meV_per_atom": 7, "magnetic_order": "antiferromagnetic"}, "notes_on_the_results": {"notes": ["Within 1.5 eV of the Fermi level the density of states, per eV and atom and averaged over about 0.1 eV, is highest (1.86) at −1.30 eV. Within 1.5 eV of the Fermi level it is lowest (0.47) at +1.00 eV."]}, "run_times": {"this_property": ["Our DFT code, r²SCAN single point with density of states (24 atoms, 243 k-points, 867-point k-mesh for the density of states, spin-polarised): 2.9 min on 16 vCPUs (AMD EPYC)."]}}